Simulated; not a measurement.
{"step": "SiHCl3* → SiCl3* + H*", "covered_by": "Si*, 12 in the cell, or 8.8 a nm²", "face": "C54-TiSi₂(111)", "about": "Part of a network of reactions for the thermal atomic layer deposition of TiSi2 on itself. The slab was cut from the crystal at rev-vdW-DF2's lattice (a = 4.805, b = 8.267, c = 8.541 Å), and is 6.9 Å thick, with its lowest 42% of atoms held and Si outermost. In rev-vdW-DF2 it had the lowest surface energy of 26 endings of 9 low-index faces that aren't polar, each in its smallest cell, at chemical potentials midway between those of the film's equilibria with its two neighbouring solids. In rev-vdW-DF2's tests of this slab with Cl, CO and an adatom, a finer k-mesh than the energies' moved an energy of adsorption by up to 0.01 eV (1.1%), a wider cell (where the site was the same) by 0.006 eV (0.5%), and more held layers by 0.04 eV (3.5%), where the percentages are of those energies' mean size. The film is taken to be this form of the crystal, though it may grow in another, or be amorphous.", "method": "Plane-wave PAW DFT in our DFT code. rev-vdW-DF2 made the structures and vibrations, from starts that learned potentials proposed, and r²SCAN+rVV10, optB88-vdW and RPBE are single points on those structures. optB88-vdW is close kin to rev-vdW-DF2, so their agreement shows little. RPBE has no dispersion, so it binds large fragments too weakly, to the slab and to each other. A star marks what is adsorbed. Energies are electronic, with no zero-point energy unless they say so. PET-MAD ran with D3 dispersion. The slab is Ti24Si48, with its lowest 30 atoms held, in a cell of 1.36 nm² by 27.5 Å, with a dipole correction. Its k-mesh is 2×2 shifted for structures and 3×3 for energies, which are extrapolated from a Gaussian smearing of 0.2 eV. Each energy had a search for lower electronic states. rev-vdW-DF2's also tested for a magnet, and the other methods have spin only where it found one. In a bond or a structure the slab's atoms are marked (s) and the layer's (l), and z is from the slab's highest atom under the layer alone. Atoms count as bonded within 1.22 times the sum of their covalent radii plus 0.1 Å, and hollows of different stacking aren't told apart. Wavenumbers are with the slab held still, so by the reduced mass the stretch of a bond to one of its atoms is too low, by up to about half where that atom is much the lighter. The layer is held still too, so the stretch of a heavy atom's bond to one of its light atoms can be several times too low. The layer serves as the surface. Its atoms stay near their places in the lowest arrangement found in which all touch the slab, and none of the slab's moves by over about 1.8 Å. Each energy is taken against that layer alone. Whatever the equation names is added to the whole layer. Whether such a layer would form, or last at a process's temperature, isn't tested here. Each reactant and product is at its lowest found, in a cell of its own with the whole layer. But SiHCl3* was sought by landing the free molecule, so a lower form may lie behind a barrier. A path may pass through such a form, and the values still count from the given one.", "the_layer_alone_in_rev-vdW-DF2": {"copies_by_their_bonds": {"Si to 4 Si and 2 Ti": 6, "Si to 2 Si and 1 Ti": 6}, "contacts_of_bonding_length_between_copies": {"Si–Si": 12}, "it_rebuilds_the_face": "It moves atoms of the slab by up to about 1.2 Å."}, "search": "The learned potential PET-MAD began 18 scans and 40 guesses with the bonds half made, and refined the lowest. DFT tried 2 of its lowest paths, and a lower one may exist. Moves between sites are taken to be faster than the step.", "known_errors": ["Against 15 barriers of small molecules on Ru, Rh, Ir and NiAl, derived from measurements (three are those of functionals that match molecular beams, one of them RPBE), the mean absolute error was 0.41 eV (46% of the mean size) in rev-vdW-DF2, 0.50 (55%) in r²SCAN+rVV10, 0.35 (39%) in optB88-vdW and 0.16 (18%) in RPBE. On average rev-vdW-DF2 put the 7 from the gas 0.56 eV (77%) too low, the 5 splittings on the surface 0.29 eV (31%) too low and the 3 recombinations 0.28 eV (22%) too high. In rev-vdW-DF2, 29 differences between them of over 0.2 eV (0.87 on average) were 58% off, and 86% had the right sign. So rev-vdW-DF2 missed our pass mark (0.2 eV and 25%, with differences under 50% off and 85% right in sign). RPBE met it. Trends between faces are barely tested. No measured case had a halogen, a precursor or a large ligand, or was on Mo or a silicide.", "That check is of clean faces. Among spectators only two values were checked, water's binding among O on Ru and CO's barrier to burning among O on Rh (with 0.44 of a layer, against the measured 0.5), and the mean absolute error was 0.18 eV (20% of the mean size) in rev-vdW-DF2, 0.33 (37%) in r²SCAN+rVV10, 0.18 (21%) in optB88-vdW and 0.27 (30%) in RPBE. These are too few for a pass.", "A lower arrangement may exist. A fragment that is no step's reactant has seldom had such a start.", "Of 161 random states and tops on covered faces, a search twice as long from another seed found one lower by over 0.1 eV for 29 (18%), by 1.12 eV at most, and only a higher one for 25. It found one for 1 of the 2 that had none.", "In 14 random cases with no spin in the narrower cells, VASP's r²SCAN+rVV10 gave the saddles' heights over their two ends within 0.008 eV of this program's on average (1.0% of their mean size), and 0.04 eV at worst."], "outcome": "The top is a saddle that was converged on DFT's forces, with a negative curvature along its mode. DFT relaxations from its two sides gave the structures before and after it. Those could stop at 0.05 eV/Å, so either may be a shelf and no true minimum.", "top_above_the_reactants_eV": {"covered": {"rev-vdW-DF2": 0.89, "r²SCAN+rVV10": 0.93, "optB88-vdW": 0.96, "RPBE": 1.17, "range": "0.28 eV, 28% of their mean size (0.07 eV without RPBE)"}}, "top_above_the_free_molecule_eV": {"covered": {"rev-vdW-DF2": 0.51, "r²SCAN+rVV10": 0.55, "optB88-vdW": 0.48, "RPBE": 1.41, "range": "0.93 eV, 126% of their mean size (0.07 eV without RPBE)", "signs": "agree"}}, "top_above_the_products_eV": {"covered": {"rev-vdW-DF2": 1.48, "r²SCAN+rVV10": 1.66, "optB88-vdW": 1.5, "RPBE": 1.66, "range": "0.18 eV, 11% of their mean size (0.18 eV without RPBE)"}}, "reaction_energy_eV": {"covered": {"rev-vdW-DF2": -0.59, "r²SCAN+rVV10": -0.73, "optB88-vdW": -0.53, "RPBE": -0.48, "range": "0.25 eV, 43% of their mean size (0.20 eV without RPBE)", "signs": "agree"}, "clean": {"rev-vdW-DF2": -0.73, "r²SCAN+rVV10": -0.66, "optB88-vdW": -0.62, "RPBE": -0.29}}, "rates": {"about": "By transition-state theory, at kT/h over the highest in free energy of the top and the two sides, with no tunnelling, diffusion or count of equivalent paths. Where two fragments meet, a constant is per site, and is to be multiplied by both coverages. The adsorbate's atoms vibrate harmonically on a rigid slab, with imaginary modes and those under 50 cm⁻¹ raised to that, which understates the entropy of what is loosely bound. They leave out the layer's own vibrations and the entropy of its arrangements.", "°C": [200, 300, 400], "forward": {"rev-vdW-DF2_zero_point_change_to_the_top_eV": -0.11, "rev-vdW-DF2_prefactor_over_the_top_at_300_°C_per_s": "5.8e+11", "log10_rate_constant_per_s": {"rev-vdW-DF2": [3.4, 4.9, 5.9], "r²SCAN+rVV10": [3.0, 4.6, 5.7], "optB88-vdW": [2.6, 4.2, 5.4], "RPBE": [0.4, 2.4, 3.8], "range": [3.0, 2.5, 2.1], "range_without_RPBE": [0.8, 0.7, 0.5]}}, "backward": {"rev-vdW-DF2_zero_point_change_to_the_top_eV": -0.08, "rev-vdW-DF2_prefactor_over_the_top_at_300_°C_per_s": "2.9e+12", "log10_rate_constant_per_s": {"rev-vdW-DF2": [-2.5, 0.1, 2.0], "r²SCAN+rVV10": [-4.4, -1.5, 0.6], "optB88-vdW": [-2.7, 0.0, 1.9], "RPBE": [-4.4, -1.4, 0.7], "range": [1.9, 1.6, 1.4], "range_without_RPBE": [1.9, 1.6, 1.4]}}, "from_the_gas": {"about": "Of an ideal gas that is trapped at every collision, and then either leaves or takes this step, on 15 sites a nm².", "collisions_per_site_and_s_at_10_Pa": [6900.0, 6300.0, 5800.0], "log10_chance_per_collision": {"rev-vdW-DF2": [-9.0, -8.1, -7.3], "r²SCAN+rVV10": [-9.5, -8.5, -7.7], "optB88-vdW": [-8.8, -7.8, -7.1], "RPBE": [-18.7, -16.0, -14.1], "range": [9.9, 8.2, 7.0], "range_without_RPBE": [0.7, 0.7, 0.6]}}}, "in_rev-vdW-DF2": {"apart": {"SiHCl3*": "no bond to the slab", "SiCl3*": "Si to 1 Si", "H*": "H to 1 Si"}, "along_the_path": {"before": {"eV_against_the_top_on_the_structures_mesh": -0.88, "parting_Si2–H3_Å": 1.48, "bonded": "no bond to the slab"}, "top": {"eV_against_the_top_on_the_structures_mesh": 0.0, "parting_Si2–H3_Å": 1.77, "bonded": "Si to 1 Si; H to 1 Si"}, "after": {"eV_against_the_top_on_the_structures_mesh": -1.12, "parting_Si2–H3_Å": 2.93, "bonded": "Si to 1 Si; H to 1 Si"}}, "at_the_top": {"bonds_to_the_slab_Å": {"Si2–Si(l)": [2.52], "H3–Si(s)": [1.76]}, "own_bonds_Å": {"Cl1–Si2": 2.11, "Si2–H3": 1.77, "Si2–Cl4": 2.12, "Si2–Cl5": 2.08}, "bader_charge_e": -0.49, "bader_charges_e": {"Cl1": -0.72, "Si2": 2.15, "H3": -0.48, "Cl4": -0.71, "Cl5": -0.73}, "work_function_eV": {"the_layer_alone": 5.03, "with_it": 5.49}, "wavenumbers_cm-1": "113i 29 40 54 97 117 147 178 245 421 448 480 511 689 942", "structure_Å": "Cl1 0.00 0.00 3.97; Si2 -1.57 -0.97 2.96; H3 -2.65 -1.06 1.55; Cl4 -3.17 0.14 3.80; Cl5 -1.81 -2.86 3.78; Si(l) -0.07 -1.53 1.02; Si(s) -3.69 -1.51 0.21"}}, "notes": ["SiHCl3* is taken as it lands from the gas, with no full bond from its Si to the slab. A form with one may be much lower, and may be the one in which it lands on another face.", "The clean face's top is no saddle.", "The two faces' tops are bound in unlike ways, so their difference includes a change of path.", "Where a top lies below the reactants or the products, the barrier is only the rise to the higher of those.", "In RPBE the reactant lies above the free molecule at this structure, so barriers and rates from that state mean little there."], "doubts": ["Some of these results are doubtful; see the notes after them."], "notes_on_the_results": {"doubts": ["SiHCl3* on the clean face has a pose 0.34 eV lower in rev-vdW-DF2 that counts as broken, though its Si–H distance is only 2.05 Å, so its energy depends on where a bond is taken to end.", "In rev-vdW-DF2 3 of 5 starts of SiHCl3* on the clean face didn't stay as they were. The lowest of those became SiCl3* + H*, 0.34 eV below the given state, which may be short-lived."]}, "run_times": ["a search for a fragment's layers with the learned potential PET-MAD (102 atoms): 2,171 s on 16 vCPUs (AMD EPYC).", "anneals by molecular dynamics, and relaxations with a learned potential, and not DFT (84 atoms): 143 s on one shared H100.", "relaxations with a learned potential, and not DFT (84 atoms): 1 s on one shared H100.", "rev-vdW-DF2 relaxation of a slab in our DFT code, 3 runs (84 atoms): 56 to 68 s each on 16 vCPUs (AMD EPYC, Intel Xeon).", "rev-vdW-DF2 single point on a slab in our DFT code, with a search for lower electronic states, 4 runs (84 to 89 atoms): 19 to 460 s each on 16 vCPUs (AMD EPYC, Intel Xeon).", "a search for a fragment's poses with the learned potential PET-MAD (89 atoms): 409 s on 16 vCPUs (AMD EPYC).", "a search for a step's saddles with the learned potential PET-MAD (89 atoms): 905 s on 16 vCPUs (AMD EPYC).", "rev-vdW-DF2 search for a saddle and its ends in our DFT code, with the learned potential PET-MAD choosing the steps (89 atoms): 936 s on 16 vCPUs (Intel Xeon).", "r²SCAN+rVV10 single point on a slab in our DFT code, with a search for lower electronic states, 2 runs (84 to 89 atoms): 162 to 252 s each on 16 vCPUs (AMD EPYC, Intel Xeon).", "optB88-vdW single point on a slab in our DFT code, with a search for lower electronic states, 2 runs (84 to 89 atoms): 48 to 120 s each on 16 vCPUs (AMD EPYC, Intel Xeon).", "RPBE single point on a slab in our DFT code, with a search for lower electronic states, 2 runs (84 to 89 atoms): 47 to 76 s each on 16 vCPUs (Intel Xeon).", "rev-vdW-DF2 force constants of an adsorbate by finite differences in our DFT code (89 atoms): 600 s on 16 vCPUs (AMD EPYC)."]}